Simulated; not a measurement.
{"formula": "C6H11O5N", "space_group": "P1", "property": "refractive index and optical absorption", "method": {"name": "r²SCAN+rVV10 by independent particles, moved to HSE06's gap, without excitons, local fields, phonons or spin–orbit coupling", "program": "dft", "known_error": "In our tests on three crystals of molecules or rare-gas atoms the refractive index was 6 to 9% too high, partly because their relaxed cells are denser than the measured ones."}, "notes": ["The onsets rest on HSE06's gap, which is too narrow in such crystals, and leave out excitons, which lower a real edge and so take back much of that error, or reverse it. In our two tests, that gap lay 0.3 and 0.4 eV above the measured edge of absorption.", "Coordinates of k are in the reciprocal axes of the conventional cell.", "The remaining notes are on the crystal's structure and ground state.", "In a crystal of molecules, the gap in r²SCAN+rVV10 was typically 35 to 45% narrower than by G₀W₀ in our tests."], "structure": {"cell": {"a": 5.387, "b": 5.767, "c": 6.48, "alpha": 103.04, "beta": 104.6, "gamma": 103.73}, "sites": [["C", "1a", 0, 0, 0], ["C", "1a", 0.0159, 0.7896, 0.1052], ["C", "1a", 0.0889, 0.9239, 0.3574], ["C", "1a", 0.2344, 0.201, 0.3931], ["C", "1a", 0.5213, 0.2959, 0.5507], ["C", "1a", 0.7272, 0.0466, 0.9826], ["H", "1a", 0.0265, 0.9624, 0.8353], ["H", "1a", 0.1137, 0.3127, 0.451], ["H", "1a", 0.1988, 0.3868, 0.1423], ["H", "1a", 0.2226, 0.8413, 0.4537], ["H", "1a", 0.3107, 0.7489, 0.9755], ["H", "1a", 0.4104, 0.2189, 0.1358], ["H", "1a", 0.5149, 0.2795, 0.7146], ["H", "1a", 0.5901, 0.6603, 0.6689], ["H", "1a", 0.6389, 0.1808, 0.4925], ["H", "1a", 0.7812, 0.7469, 0.4334], ["H", "1a", 0.8206, 0.6445, 0.0468], ["O", "1a", 0.2135, 0.6768, 0.0677], ["O", "1a", 0.5215, 0.8699, 0.847], ["O", "1a", 0.6507, 0.5468, 0.5672], ["O", "1a", 0.7238, 0.2475, 0.1015], ["O", "1a", 0.8572, 0.9141, 0.4224], ["N", "1a", 0.2261, 0.2204, 0.1629]], "relaxed_in": "r²SCAN+rVV10", "starting_structure": "a measured one from the Crystallography Open Database"}, "values": {"refractive_index_at_long_wavelengths": 1.59, "electronic_permittivity": 2.53, "refractive_index_at_589_nm": 1.6, "refractive_index_at_589_nm_by_polarisation": {"at 27° from c": 1.56, "at 12° from a": 1.61, "at 34° from b": 1.64}, "birefringence_at_long_wavelengths": 0.082, "birefringence_at_589_nm": 0.086, "abbe_number": 71, "onset_of_direct_absorption_at_1_per_μm_eV": 6.75, "onset_above_band_gap_eV": 0.15, "onset_of_direct_absorption_at_10_per_μm_eV": 7.5, "direct_absorption_at_589_nm_per_μm": 0, "efficiency_of_an_ideal_solar_cell_0.5_μm_thick_by_direct_absorption_percent": 0.0}, "ground_state": {"method": "r²SCAN+rVV10", "program": "dft", "energy_above_hull_meV_per_atom": 180, "magnetic_order": "none"}, "notes_on_the_results": {"notes": ["Every transition is moved up by 1.33 eV, which makes the least direct gap 6.74 eV, as in HSE06. The band gap in HSE06 is 6.61 eV, and without phonons nothing is absorbed between the two.", "The transition across r²SCAN+rVV10's least direct gap, at a point near k = (0.13, −0.55, 0.3), is weak: its Kane energy 2|p|²/m is 0.07 eV, as a mean over polarisations. The first transition at that point whose mean Kane energy is 1 eV or more lies 1.27 eV higher.", "The polarisations' onsets lie close together: their spread, from where one reaches 1 per μm to where all do, is 0.05 eV.", "Up to 14 eV, the mean ε₂, smoothed by 0.1 eV, has peaks of 2.1 at 8.1 eV, 0.74 at 8.7 eV, 1.3 at 9.4 eV and 1.9 at 10.7 eV."]}, "run_times": {"this_property": ["HSE06 single point with band energies (23 atoms, 36 k-points, bands at 7 k-points): 16 s on 16 vCPUs (AMD EPYC).", "r²SCAN+rVV10 single point with independent-particle optics (23 atoms, 96 k-points, 24-point k-mesh for the optics, 85 bands, k·p interpolation between the k-points): 15 s on 16 vCPUs (AMD EPYC).", "r²SCAN+rVV10 single point with independent-particle optics (23 atoms, 96 k-points, 1 k-point for the optics, 35 empty bands): 20 s on 16 vCPUs (AMD EPYC).", "Together these used 14 vCPU-minutes."]}}